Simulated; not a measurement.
{"formula": "SrCaLaSbO6", "space_group": "Pc", "property": "orbital make-up of the electronic states", "method": {"name": "r²SCAN, with Löwdin's projections of the states", "program": "our DFT code", "known_error": "In our tests on 61 crystals, our DFT code and VASP agreed within 0.05 eV on a centre and 1 point on a share nine times in ten, but another choice of orbitals often changes a share by 10 to 60% of itself, and typically moves a centre by 0.1 eV, or by 0.3 for an early metal's d and 0.7 for a metal's p."}, "notes": ["Our DFT code projects the states on free atoms' orbitals, made orthogonal by Löwdin's method, and our own script averages over energy, so counts and shares are approximate.", "A shell's centre is the mean energy of the middle 80% of its filled states, over all its element's atoms, and its marks are the means around their 10% and 90% points. Its count includes its share of the bonds, so a formally empty shell has one too.", "What a shell has below the lowest energy that is counted, as in the 2s bands of N, O and F, is left out, so its count can be short.", "Energies are from the valence-band top, and states are counted down to −12 eV, or −17 for Sb 5s. A shell may have gaps between its marks, so its centre is a mean and needn't be a level. Weight in a distant band can pull a mark far out, and the centre too.", "The shares of the highest filled and the lowest empty state are means over any states that are degenerate with them. Those within 0.3 eV can differ, since a flatter band nearby can outweigh that state.", "The rest of the states lies in shells that aren't named, such as most elements' outer s, or in no orbital, as between the atoms. At the lowest empty state it is so large that the named shells are a poor description. Most metals' empty p shells aren't projected on, so their neighbours' counts and shares take in part of that weight.", "The empty d shells of Sr and Ca are projected on for the shares, and not for the counts.", "The d shells of Sr, Ca and La are wide enough to take in part of the neighbours' states, so their weight in the filled states can be too high.", "The f shell of La is empty in the free atom, so its count is mixed in from other states, and its weight in the filled states depends much on the projection.", "r²SCAN puts the empty f levels of La too low, so their share of the lowest empty states can be too high.", "These states are calculated without spin–orbit coupling, which would split Sb 5p.", "The remaining notes are on the crystal's structure and ground state.", "The gap in r²SCAN is typically 20 to 30% too narrow, by our tests."], "structure": {"cell": {"a": 5.767, "b": 5.931, "c": 10.051, "beta": 124.88}, "sites": [["Sr", "2a", 0, 0.2077, 0], ["Ca", "2a", 0.2615, 0.2449, 0.7501], ["La", "2a", 0.5228, 0.3019, 0.4978], ["Sb", "2a", 0.7616, 0.2488, 0.2505], ["O", "2a", 0.0984, 0.2163, 0.4804], ["O", "2a", 0.4425, 0.291, 0.0194], ["O", "2a", 0.5315, 0.0674, 0.3018], ["O", "2a", 0.6254, 0.481, 0.8066], ["O", "2a", 0.878, 0.0326, 0.6934], ["O", "2a", 0.9918, 0.4433, 0.2071]], "relaxed_in": "r²SCAN", "starting_structure": "a calculated one from the Alexandria database"}, "values": {"filled_shells": {"La 5d": {"electrons_per_atom": 1.2, "centre_eV": -1.97, "lower_mark_eV": -3.9, "upper_mark_eV": -0.8}, "La 4f": {"electrons_per_atom": 0.2, "centre_eV": -1.19, "lower_mark_eV": -3.3, "upper_mark_eV": -0.3}, "Sb 5s": {"electrons_per_atom": 0.7, "centre_eV": -6.94, "lower_mark_eV": -8.1, "upper_mark_eV": -6.9}, "Sb 5p": {"electrons_per_atom": 1.0, "centre_eV": -3.78, "lower_mark_eV": -4.1, "upper_mark_eV": -3.4}, "O 2p": {"electrons_per_atom": 5.1, "centre_eV": -1.49, "lower_mark_eV": -3.9, "upper_mark_eV": -0.3}}, "shares_within_0.3_eV_of_the_valence_band_top_percent": {"O 2p": 94, "Sr 4d": 1, "La 5d": 1, "Ca 3d": 1, "La 4f": 1, "the rest": 2}, "shares_within_0.3_eV_of_the_conduction_band_bottom_percent": {"La 4f": 20, "Sb 5s": 18, "O 2p": 18, "La 5d": 3, "Ca 3d": 1, "the rest": 39}, "shares_of_the_highest_filled_state_percent": {"O 2p": 95, "Sr 4d": 1, "La 5d": 1, "the rest": 3}, "shares_of_the_lowest_empty_state_percent": {"O 2p": 17, "Sb 5s": 17, "La 4f": 11, "the rest": 54}}, "ground_state": {"method": "r²SCAN", "program": "our DFT code", "energy_above_hull_meV_per_atom": 0, "magnetic_order": "none"}, "run_times": {"this_property": ["Our DFT code, r²SCAN single point with density of states, 2 runs (20 atoms, 75 k-points, 700-point k-mesh for the density of states): 77 to 82 s each on 16 vCPUs (AMD EPYC).", "Of these, the runs added for the analysis of the shells (methods run: r²SCAN) used 21 vCPU-minutes.", "Of these, the runs added for the analysis of the band edges (methods run: r²SCAN) used 22 vCPU-minutes.", "A calculation may also rest on runs that weren't added for it."]}}